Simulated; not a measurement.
{"series": "desorption of a radical, as the face changes (reaction: H* → H(g); crystal: AlN; cover of the other sites: H; other atom's group: H)", "what_changes": "the face", "about": "These values are gathered from the members' own records, and the series may have further members that aren't given here. A pair of members is compared in the methods that have both. The methods disagree on it if two put it in opposite orders, each by more than any stated margin, and it's otherwise too close to tell if one is within that margin. Signs are counted likewise. A percentage is null where the mean size is within the margin. Agreement between methods doesn't show that they're right.", "quantities": [{"quantity": "the desorption energy, in eV", "methods_and_checks": ["Plane-wave PAW DFT on slabs in the DFT code, with no zero-point terms. A learned potential proposed the structures, r²SCAN+rVV10 converged them, and any other method is a single point on those. Too few measurements were found to check this sort of step. Against the measured barrier to methyl's desorption from GaAs(001), whose face and coverage needn't be ours, r²SCAN+rVV10 was 0.37 eV too low (19% of its size). On the same structures the error was 0.26 eV (13%) in HSE06-D3(BJ), 0.36 eV (18%) in rev-vdW-DF2, 0.74 eV (38%) in RPBE. RPBE has no dispersion term, so can put a state that dispersion binds, as it does a large adsorbed molecule, far too high. The methods' agreement is therefore also counted without it."], "members": [{"member": "(000-1), at a surface N atom, with one top atom in four uncovered", "r²SCAN+rVV10": 4.73, "HSE06-D3(BJ)": 4.85, "rev-vdW-DF2": 4.78, "RPBE": 4.53}, {"member": "(0001), at a surface Al atom, with one top atom in four uncovered", "r²SCAN+rVV10": 3.72, "HSE06-D3(BJ)": 3.74, "rev-vdW-DF2": 3.78, "RPBE": 3.51, "ωB97M-V": 4.03}, {"member": "(0001)-2×2 with N adatoms, at a surface N adatom", "r²SCAN+rVV10": 5.09, "HSE06-D3(BJ)": 5.18, "rev-vdW-DF2": 5.19, "RPBE": 4.92, "ωB97M-V": 5.34}], "agreement": {"margin": 0.03, "all methods but RPBE": {"on_each_member's_sign": {"agree": 3, "disagree": 0}, "on_each_pair's_order": {"agree": 3, "disagree": 0}}, "all methods": {"on_each_member's_sign": {"agree": 3, "disagree": 0}, "on_each_pair's_order": {"agree": 3, "disagree": 0}}, "HSE06-D3(BJ) against r²SCAN+rVV10": {"on_each_member's_sign": {"agree": 3, "disagree": 0}, "on_each_pair's_order": {"agree": 3, "disagree": 0}, "mean_difference": 0.0767, "mean_absolute_difference_as_percent_of_the_mean_size": 1.7, "mean_absolute_difference_in_changes_between_members_as_percent_of_their_mean_size": 7.3}, "rev-vdW-DF2 against r²SCAN+rVV10": {"on_each_member's_sign": {"agree": 3, "disagree": 0}, "on_each_pair's_order": {"agree": 3, "disagree": 0}, "mean_difference": 0.07, "mean_absolute_difference_as_percent_of_the_mean_size": 1.6, "mean_absolute_difference_in_changes_between_members_as_percent_of_their_mean_size": 3.6}, "ωB97M-V against r²SCAN+rVV10": {"on_each_member's_sign": {"agree": 2, "disagree": 0}, "on_each_pair's_order": {"agree": 1, "disagree": 0}, "mean_difference": 0.28, "mean_absolute_difference_as_percent_of_the_mean_size": 6.4, "mean_absolute_difference_in_changes_between_members_as_percent_of_their_mean_size": 4.4}, "RPBE against r²SCAN+rVV10": {"on_each_member's_sign": {"agree": 3, "disagree": 0}, "on_each_pair's_order": {"agree": 3, "disagree": 0}, "mean_difference": -0.193, "mean_absolute_difference_as_percent_of_the_mean_size": 4.3, "mean_absolute_difference_in_changes_between_members_as_percent_of_their_mean_size": 2.9}}}]}